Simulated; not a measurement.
{"formula": "CsPbBr3", "space_group": "Pnma", "property": "Bader charges", "method": {"name": "r²SCAN+rVV10, with Bader's analysis of the density", "program": "our DFT code", "known_error": "In our tests on over 100 crystals, our DFT code's and VASP's mean charges of an element differed by 0.01 e in the median, and by about 0.3 e at most, in perchlorates, where our DFT code's match a calculation with all the electrons."}, "notes": ["A Bader charge is not an oxidation state: in a salt it's usually smaller, and in an alloy it also counts how the atoms share the space.", "Our own script averages the atoms' charges, and gives any maximum of the density on a bond between two like atoms of a non-metal or metalloid to those atoms.", "The values leave out spin–orbit coupling.", "The remaining notes are on the crystal's structure and ground state.", "Without spin–orbit coupling, the gap in r²SCAN+rVV10 of a halide of Tl or Pb is typically about 10% too narrow.", "With spin–orbit coupling a gap in r²SCAN+rVV10 is usually too narrow, so it needn't be nearer the real one than the gap without."], "structure": {"cell": {"a": 9.678, "b": 4.562, "c": 16.691}, "sites": [["Cs", "4c", 0.088, 0.25, 0.171], ["Pb", "4c", 0.3379, 0.25, 0.9375], ["Br", "4c", 0.1969, 0.25, 0.7873], ["Br", "4c", 0.3373, 0.25, 0.5011], ["Br", "4c", 0.4684, 0.25, 0.1151]], "relaxed_in": "r²SCAN+rVV10", "starting_structure": "a calculated one from the Materials Project"}, "values": {"mean_charges_e": {"Cs": 0.84, "Pb": 1.18, "Br": -0.68}, "mean_basin_volumes_Å3": {"Cs": 37.7, "Pb": 25.6, "Br": 40.3}}, "ground_state": {"method": "r²SCAN+rVV10", "program": "our DFT code", "energy_above_hull_meV_per_atom": 0, "magnetic_order": "none"}, "notes_on_the_results": {"notes": ["The remaining notes are on the crystal's structure and ground state.", "Another structure of this formula, a measured one (COD 4510745) in space group Pnma too but with its atoms arranged differently, lies 14 meV per atom above the crystal."]}, "run_times": {"this_property": ["Our DFT code, r²SCAN+rVV10 single point with Bader charges (20 atoms, 60 k-points): 15 s on 16 vCPUs (AMD EPYC)."]}}